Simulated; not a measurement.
{"formula": "C11H10Cl2N2NiO", "space_group": "P-1", "property": "magnetic ground state among collinear orders", "method": {"name": "r²SCAN+rVV10", "program": "dft", "known_error": "On insulators without a U in our tests, it told rightly whether a magnet has a net moment or is an antiferromagnet in 124 of 135, missed measured ordered moments by 0.4 μB on average, and gave an order to 9 of 22 that really have none. Its competing phases and elements may have used any of our builds. Put on one zero, their energies agreed within 0.13 meV per atom in nine of ten, but about one magnetic run in fifty ended in another state."}, "notes": ["The moments are spins alone, and a site's is that within a sphere whose radius is about 0.4 of its atom's shortest bond.", "A label such as N1 counts that element's sites, in the structure's order.", "Without a U, the gap in r²SCAN+rVV10 of a compound with moments on an open d shell can be several times too narrow."], "caution": "Some of these results are doubtful; see the notes after them.", "values": {"magnetic_order": "ferromagnetic", "kind_of_order_is_decided_in_this_method": false, "net_moment_μB_per_formula_unit": 2.0, "magnetisation_T": 0.081, "site_moments_μB": {"N1": 0.04, "N2": 0.04, "Ni": 1.56, "Cl1": 0.06, "Cl2": 0.12}, "list_of_orders": [{"order": "spins opposed in none of the Ni–Ni pairs at 3.42 Å, all at 4.79 Å, all at 7.96 Å and all at 8.11 Å", "energy_meV_per_magnetic_atom": -0.7}, {"order": "spins opposed in none of the Ni–Ni pairs at 3.42 Å, all at 4.79 Å, none at 7.96 Å and all at 8.11 Å", "energy_meV_per_magnetic_atom": -0.7}, {"order": "spins opposed in none of the Ni–Ni pairs at 3.42 Å, all at 4.79 Å, all at 7.96 Å and none at 8.11 Å", "energy_meV_per_magnetic_atom": -0.7}, {"order": "spins opposed in none of the Ni–Ni pairs at 3.42 Å, all at 4.79 Å, none at 7.96 Å and none at 8.11 Å", "energy_meV_per_magnetic_atom": -0.6}, {"order": "parallel spins", "energy_meV_per_magnetic_atom": 0}, {"order": "spins opposed in all of the Ni–Ni pairs at 3.42 Å, all at 4.79 Å, all at 7.96 Å and none at 8.11 Å", "energy_meV_per_magnetic_atom": 2.0}]}, "structure": {"cell": {"a": 7.794, "b": 8.738, "c": 9.658, "alpha": 75.39, "beta": 70.25, "gamma": 70.27}, "sites": [["N", "2i", 0.004, 0.1753, 0.139], ["N", "2i", 0.208, 0.1152, 0.8696], ["H", "2i", 0.037, 0.8783, 0.6345], ["H", "2i", 0.0121, 0.3067, 0.7798], ["H", "2i", 0.1804, 0.3443, 0.2784], ["H", "2i", 0.2447, 0.0481, 0.4587], ["H", "2i", 0.2802, 0.5295, 0.0492], ["H", "2i", 0.2273, 0.5574, 0.4191], ["H", "2i", 0.3393, 0.656, 0.5783], ["H", "2i", 0.3653, 0.9517, 0.7183], ["H", "2i", 0.4593, 0.4704, 0.7912], ["H", "2i", 0.4783, 0.087, 0.7317], ["Ni", "2i", 0.264, 1.0113, 0.0674], ["C", "2i", 0.064, 0.7302, 0.9754], ["C", "2i", 0.0954, 0.7977, 0.7228], ["C", "2i", 0.0549, 0.2326, 0.8777], ["C", "2i", 0.2311, 0.6032, 0.9543], ["C", "2i", 0.2166, 0.3185, 0.3817], ["C", "2i", 0.2641, 0.6727, 0.6928], ["C", "2i", 0.2509, 0.1633, 0.4759], ["C", "2i", 0.2402, 0.4272, 0.4473], ["C", "2i", 0.3317, 0.5722, 0.8103], ["C", "2i", 0.294, 0.188, 0.5922], ["C", "2i", 0.3433, 0.0799, 0.7256], ["O", "2i", 0.289, 0.35, 0.5754], ["Cl", "2i", 0.2277, 0.8418, 0.2907], ["Cl", "2i", 0.4479, 0.1836, 0.0415]], "relaxed_in": "r²SCAN+rVV10", "starting_structure": "a measured one from the Crystallography Open Database"}, "ground_state": {"method": "r²SCAN+rVV10", "program": "dft", "energy_above_hull_meV_per_atom": 270}, "notes_on_the_results": {"notes": ["By their coarse meshes of k-points, the list's energies can be several meV off.", "Its volume ends 6% smaller than in the measured structure from which it began. The calculation leaves out thermal and zero-point expansion.", "The magnetic order is undecided, since the lowest states are too close to rank with confidence. One of them has opposed spins and no net moment, and the values are for another.", "No state is clearly lower than this one, of those found from 17 collinear starts. The list's distances and energies, per Ni, are from rougher runs with fewer k-points, on the structure relaxed from parallel spins. With the full k-points, and relaxed only where that promised a gain, the best other state lies 0.7 meV per Ni lower. That is so slight that parallel spins are shown by convention. The gap depends on the order: in r²SCAN+rVV10 and on the same k-points, another state, with opposed spins and no net moment, has a gap that is 0.09 eV wider. In the rougher runs, an opposed order at +2.0 meV per Ni has a gap in r²SCAN+rVV10 that is 0.17 eV wider than parallel spins'. The list leaves out further states, from −0.1 up."]}}